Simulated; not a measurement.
{"formula": "Ba3Ti2VO8", "space_group": "P-3m1", "property": "refractive index and optical absorption", "method": {"name": "r²SCAN+U by independent particles, moved to HSE06's gap, without excitons, local fields, phonons or spin–orbit coupling", "program": "dft", "known_error": "We have no test on magnets, and in our tests on 54 other crystals with direct gaps over 1.2 eV, it missed the refractive index measured below the gap by 3% on average."}, "notes": ["In a magnet one shift for all transitions is crude, and those within an ion's own shell, which colour many such crystals, are missing.", "The onsets share the error of HSE06's gap. In our tests on seven magnetic oxides of Ti or V, HSE06's gap was 0.9 to 2.2 eV wider than the measured one.", "The remaining notes are on the crystal's structure and ground state.", "In our tests on oxides, the gap in r²SCAN with a U missed measured ones by 0.5 eV on average, and was about as often too wide as too narrow.", "r²SCAN+U can choose the wrong magnetic order, or give one to a crystal that really has none."], "caution": "Some of these results are doubtful; see the notes after them.", "values": {"refractive_index_at_long_wavelengths": 2.05, "electronic_permittivity": 4.18, "refractive_index_at_589_nm": 2.13, "refractive_index_at_589_nm_by_polarisation": {"across c": 2.11, "along c": 2.17}, "birefringence_at_long_wavelengths": 0.073, "birefringence_at_589_nm": 0.065, "abbe_number": 14, "onset_of_direct_absorption_at_1_per_μm_eV": 3.2, "onset_above_band_gap_eV": 0.24, "onset_of_direct_absorption_at_10_per_μm_eV": 3.31, "direct_absorption_at_589_nm_per_μm": 0, "efficiency_of_an_ideal_solar_cell_0.5_μm_thick_by_direct_absorption_percent": 2.7}, "structure": {"cell": {"a": 5.8, "c": 7.472}, "sites": [["Ba", "1a", 0, 0, 0], ["Ba", "2d", "1/3", "2/3", 0.3502], ["Ti", "2d", "1/3", "2/3", 0.7807], ["V", "1b", 0, 0, 0.5], ["O", "2d", "1/3", "2/3", 0.0187], ["O", "6i", 0.1666, 0.8334, 0.6811]], "relaxed_in": "r²SCAN+U (U = 1.4 eV on Ti and 1 eV on V)", "starting_structure": "a calculated one from the Alexandria database"}, "ground_state": {"method": "r²SCAN+U", "program": "dft", "energy_above_hull_meV_per_atom": 26, "magnetic_order": "antiferromagnetic"}, "notes_on_the_results": {"notes": ["Every transition is moved up by 0.81 eV, which makes the least direct gap 3.13 eV, as in HSE06. The band gap in HSE06 is 2.96 eV, and without phonons nothing is absorbed between the two.", "The transition across r²SCAN+U's least direct gap is weak: its Kane energy 2|p|²/m is 0.03 eV, as a mean over polarisations (0.02 across c and 0.04 along c). No transition at that point up to 3.0 eV higher has a mean Kane energy of 1 eV.", "Some polarisation reaches 1 per μm at 3.15 eV, and at 3.24 eV all of them do, a spread of 0.09 eV. By axis, it is first reached at 3.20 eV across c and 3.24 eV along c.", "Up to 10 eV, the mean ε₂, smoothed, has peaks of 3.0 at 3.4 eV, 5.6 at 7.1 eV and 6.7 at 8.6 eV.", "Sunlight (AM1.5G) offers 2.1 mA/cm² above the band gap of 2.96 eV, of which a film 500 nm thick on a mirror, with no reflection at its front, absorbs 1.1 by direct transitions. With only the radiative loss of a perfect absorber with that gap, a film's efficiency would be 2.7%.", "The order of its spins splits polarisations that the given structure makes alike, so the spread of the onsets is unsure, and the birefringence may owe something to that order.", "The remaining notes are on the crystal's structure and ground state.", "The lowest calculated mixture of competing phases rests on the fitted energy of V, with which that metal's compounds are usually off by 0.1 eV for each of its atoms, and seldom by over 0.3. Alloys and other metal-rich compounds of V are left out in r²SCAN+U, and one of them might lower the mixture."]}, "run_times": {"this_property": ["HSE06 single point with band energies (28 atoms, 24 k-points, bands at 4 k-points, spin-polarised): 97 s on 16 vCPUs (AMD EPYC).", "r²SCAN+U single point with independent-particle optics, 2 runs (28 atoms, 144 k-points, spin-polarised): 52 s (1 k-point for the optics, 101 empty bands) and 54 min (150 empty bands) on 16 vCPUs (AMD EPYC).", "Together these used 15 vCPU-hours."]}}